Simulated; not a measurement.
{"formula": "FeNi8B2", "space_group": "C2/m", "property": "Bader charges", "method": {"name": "r²SCAN, with Bader's analysis of the density", "program": "our DFT code", "known_error": "In our tests on over 100 crystals, our DFT code's and VASP's mean charges of an element differed by 0.01 e in the median, and by about 0.3 e at most, in perchlorates, where our DFT code's match a calculation with all the electrons."}, "notes": ["A Bader charge is not an oxidation state: in a salt it's usually smaller, and in an alloy it also counts how the atoms share the space.", "Our own script averages the atoms' charges, and gives any maximum of the density on a bond between two like atoms of a non-metal or metalloid to those atoms.", "Electrons between the atoms, as in an electride, count as an atom's unless the density has a maximum there.", "The remaining notes are on the crystal's structure and ground state.", "r²SCAN puts the magnetic metals Cr, Fe and Co too low in energy beside many of their compounds, so one that has been made can seem unstable, most of all where that element is among its competing phases.", "r²SCAN can give a metal moments that are too large, or that the real one lacks, and can choose the wrong order."], "values": {"mean_charges_e": {"Fe": 0.5, "Ni": 0.0, "B": -0.25}, "mean_basin_volumes_Å3": {"Fe": 10.4, "Ni": 10.5, "B": 7.1}}, "structure": {"cell": {"a": 6.287, "b": 9.275, "c": 3.862, "beta": 104.67}, "sites": [["Fe", "2a", 0, 0, 0], ["Ni", "4g", 0, 0.2517, 0], ["Ni", "4i", 0.3918, 0, 0.2003], ["Ni", "8j", 0.1987, 0.1299, 0.5844], ["B", "4h", 0, 0.3162, 0.5]], "relaxed_in": "r²SCAN", "starting_structure": "a calculated one from the Alexandria database"}, "ground_state": {"method": "r²SCAN", "program": "our DFT code", "energy_above_hull_meV_per_atom": 106, "magnetic_order": "antiferromagnetic"}, "run_times": {"this_property": ["Our DFT code, r²SCAN single point with Bader charges (22 atoms, 448 k-points, spin-polarised): 2.0 min on 16 vCPUs (Intel Xeon)."]}}